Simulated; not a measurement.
{"formula": "ZrNiRuGa", "space_group": "F-43m", "property": "magnetic moments under pressure", "method": {"name": "r²SCAN, from cells of slightly less and more volume with the shape and atoms relaxed, at 0 K", "program": "dft", "known_error": "In our tests of r²SCAN on three strongly magnetic metals, the net moment's fall with pressure was within 12% of the measured one in two of them, but three times too small in YFe₂, and in 29 crystals whose d ln m/d ln V was 1 or more, another meta-GGA found no magnetic order in half, and typically differed by a factor of two in the rest."}, "caution": "The crystal's structure or ground state is in some doubt; see the notes after the results.", "structure": {"cell": {"a": 6.188}, "sites": [["Zr", "4a", 0, 0, 0], ["Ni", "4c", 0.25, 0.25, 0.25], ["Ru", "4d", 0.75, 0.75, 0.75], ["Ga", "4b", 0.5, 0.5, 0.5]], "relaxed_in": "r²SCAN", "starting_structure": "a calculated one from the Open Quantum Materials Database"}, "values": {"log_moment_slope_with_log_volume": 6.42, "hydrostatic_bulk_modulus_GPa": 177}, "ground_state": {"method": "r²SCAN", "program": "dft", "energy_above_hull_meV_per_atom": 78, "magnetic_order": "ferromagnetic"}, "notes_on_the_results": {"notes": ["With 2% less and more volume (steps of 0.02 in ln V), and the shape and atoms relaxed, in the same magnetic order, the pressure changes by +3.68 and −3.39 GPa, which is a bulk modulus of 177 GPa.", "The integral of the spin density's size, which is 0.21 μB per atom, changes by −14.28% when squeezed and by +11.39% when stretched, so d ln m/d ln V is 6.42. The net moment changes by −0.098 and +0.074 μB per formula unit.", "The remaining notes are on the crystal's structure and ground state.", "DFT often gives a metal weak moments that the real one lacks, so this one's may not be real."]}, "run_times": {"this_property": ["r²SCAN relaxation in a fixed cell, 3 runs (4 atoms, 15×15×15 k-mesh, spin-polarised, 1 step): 13 to 15 s each on 16 vCPUs (Intel Xeon), summing to 42 s."]}}